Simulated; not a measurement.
{"formula": "Zr4SnC2P", "space_group": "P-6m2", "property": "relaxed structure and formation energy", "method": {"name": "r²SCAN", "program": "dft", "known_error": "On alloys and other crystals with few anions or none in our tests, it missed measured formation enthalpies by 0.05 eV per atom and volumes by 1.5% on average. Its competing phases and elements may have used any of our builds. Put on one zero, their energies agreed within 0.13 meV per atom in nine of ten, but about one magnetic run in fifty ended in another state."}, "notes": ["A learned potential took the relaxation's first steps, and DFT finished it. No distortion of lower symmetry was looked for, except any that an order of spins or orbitals brings, so the crystal may be unstable against one.", "The values with spin–orbit coupling rest on a further run, with no atom moved. All the others leave it out.", "The hull is built from a list of measured and predicted phases of these elements, in the same method. Most of those were relaxed by a learned potential and then loosely by DFT, which in a few left the potential's cell as it was.", "In our tests the cohesive energies of 22 transition metals missed by 0.4 eV per atom on average, and a compound carries its elements' errors in proportion.", "The states at the Fermi level are averaged over about 0.1 eV.", "A label such as Zr1 counts that element's sites, in the structure's order.", "Our list of phases has no other structure of this formula, so none was compared.", "r²SCAN puts grey tin, the reference for Sn, about 0.1 eV per atom too far below white tin, the metal (against the real difference in Mehl et al., arXiv:2010.07168). So a metal's formation energy can be about 0.1 eV too high for each Sn atom, as our fit to measured intermetallics also finds, with a wide scatter. That changes its energy above the hull only where elemental Sn is a competing phase."], "values": {"formation_energy_eV_per_atom": -1.07, "energy_above_hull_meV_per_atom": 33, "cohesive_energy_eV_per_atom": 6.65, "band_gap_eV": 0.0, "states_at_fermi_level_per_eV_per_atom": 0.26, "unenhanced_sommerfeld_coefficient_mJ_per_K2_per_mol_of_atoms": 0.62, "density_g_per_cm3": 6.58, "volume_Å3_per_atom": 16.99, "magnetic_order": "none", "formation_energy_with_spin_orbit_eV_per_atom": -1.07, "band_gap_with_spin_orbit_eV": 0.0, "states_at_fermi_level_with_spin_orbit_per_eV_per_atom": 0.26, "dimensions_of_bonding": 3, "is_polar": false, "nearest_neighbours_Å": {"Zr–C": 2.32, "Zr–P": 2.66, "Zr–Sn": 3.11}, "neighbours": {"Zr1": "3 C at 2.37 Å, 3 P at 2.66 Å and 10 Zr (3 at 3.20, 6 at 3.42 and 1 at 3.56 Å) [ZrC₃P₃ octahedron, angles 80 to 93°]", "Zr2": "3 C at 2.32 Å, 3 Sn at 3.11 Å and 9 Zr (3 at 3.20 and 6 at 3.42 Å)", "Sn": "6 Zr at 3.11 Å and 6 Sn at 3.42 Å [anticuboctahedron]", "C": "6 Zr (3 at 2.32 and 3 at 2.37 Å)", "P": "6 Zr at 2.66 Å"}, "lowest_mixture_of_other_formulas": [{"formula": "Zr3SnC2", "space_group": "P6_3/mmc", "share_of_atoms": 0.75, "formation_energy_eV_per_atom": -0.951, "structure_is_by_analogy": true}, {"formula": "ZrP", "space_group": "P6_3/mmc", "share_of_atoms": 0.25, "formation_energy_eV_per_atom": -1.557, "structure_is_from": "the Materials Project"}], "energy_above_that_mixture_meV_per_atom": 33}, "structure": {"cell": {"a": 3.424, "c": 13.387}, "sites": [["Zr", "2g", 0, 0, 0.3672], ["Zr", "2h", "1/3", "2/3", 0.1793], ["Sn", "1a", 0, 0, 0], ["C", "2i", "2/3", "1/3", 0.2702], ["P", "1d", "1/3", "2/3", 0.5]], "relaxed_in": "r²SCAN", "before_relaxation": {"source": "a calculated one from the Open Quantum Materials Database", "space_group": "P-6m2", "cell": {"a": 3.424, "c": 13.462}, "sites": [["Zr", "2g", 0, 0, 0.3664], ["Zr", "2h", "1/3", "2/3", 0.1788], ["Sn", "1a", 0, 0, 0], ["C", "2i", "2/3", "1/3", 0.2694], ["P", "1d", "1/3", "2/3", 0.5]]}}, "notes_on_the_results": {"notes": ["Through its 3 C and 3 P, Zr1 shares a face with 1 Zr, edges with 9 Zr, and corners with 9 Zr (Zr–C/P–Zr 136 to 178°). Through its 3 C, Zr2 shares edges with 3 Zr, and corners with 9 Zr (Zr–C–Zr 95 to 178°). That count leaves out Sn.", "The formation energy is relative to ω-Zr (lower in r²SCAN than its usual form), grey Sn, graphite and black P (measured enthalpies usually start from red P or else from white P, which lies higher).", "No lower state came from starting with parallel spins."]}, "run_times": {"relaxation_and_ground_state": ["The learned potential PET-MAD, first guess at the structure, which DFT may not use (8 atoms): 11 s on 4 vCPUs (AMD EPYC).", "r²SCAN single point, 5 runs (8 atoms): from 8 s (300 k-points, light settings) to 20 s (900 k-points) on 4 vCPUs (AMD EPYC), summing to 63 s.", "r²SCAN relaxation (8 atoms, 363 k-points, 5 steps): 14 s on 4 vCPUs (AMD EPYC).", "r²SCAN single point with band energies (8 atoms, 432 k-points, bands at 144 k-points): 20 s on 4 vCPUs (AMD EPYC).", "r²SCAN single point with density of states (8 atoms, 243 k-points, 1,944-point k-mesh for the density of states): 14 s on 4 vCPUs (AMD EPYC).", "r²SCAN+SOC single point with density of states (8 atoms, 243 k-points, 1,944-point k-mesh for the density of states): 19 s on 16 vCPUs (AMD EPYC).", "Together these used 13 vCPU-minutes."]}}